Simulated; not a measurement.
{"formula": "Ca2AgAu3Ge4", "space_group": "P-4m2", "property": "Mössbauer parameters", "of": {"nucleus": "197Au"}, "method": {"name": "r²SCAN", "program": "dft", "known_error": "Those of linear gold(I) were 11 to 38% too small, and those of square-planar gold(III) up to 1.9 mm/s off, most of all where the measured one is near zero."}, "notes": ["Spin–orbit coupling is left out, which can move the gradients at and beside Au. In our tests it moved some heavy elements' by next to nothing, and Bi's in Bi₂Se₃ by over half.", "The line was fitted to shifts from −1.47 to +2.45 mm/s, so one outside that range may be further off."], "structure": {"cell": {"a": 4.338, "c": 10.92}, "sites": [["Ca", "2g", 0, 0.5, 0.2418], ["Ag", "1a", 0, 0, 0], ["Au", "1b", 0.5, 0.5, 0], ["Au", "2g", 0, 0.5, 0.6364], ["Ge", "1c", 0.5, 0.5, 0.5], ["Ge", "1d", 0, 0, 0.5], ["Ge", "2g", 0, 0.5, 0.8635]], "relaxed_in": "r²SCAN", "starting_structure": "a calculated one from the Alexandria database"}, "values": {"sites": {"Au1": {"isomer_shift_mm_per_s": null, "quadrupole_splitting_mm_per_s": -0.52, "Vzz_1e21_V_per_m2": -4.89, "asymmetry": 0, "Vzz_axis": "along c"}, "Au2": {"isomer_shift_mm_per_s": null, "quadrupole_splitting_mm_per_s": -1.02, "Vzz_1e21_V_per_m2": -9.61, "asymmetry": 0.09, "Vzz_axis": "along c (towards a neighbouring Ge)"}}}, "ground_state": {"method": "r²SCAN", "program": "dft", "energy_above_hull_meV_per_atom": 75, "magnetic_order": "none"}, "notes_on_the_results": {"notes": ["The parameters are for atoms at rest. Velocities are for the γ ray of 77.3 keV. The splitting has the sign of eQVzz, for the ground level's tabulated quadrupole moment Q of +547 mb (Stone, IAEA, INDC(NDS)-0833, 2021). A site's number counts its element's sites in the structure's order.", "At Au1 the isomer shift comes out as +2.36 mm/s.", "At Au2 the isomer shift comes out as +3.73 mm/s.", "By Löwdin's projections in the DFT code, Au1's d orbitals hold 9.61 electrons, and dxy + dx²−y² − (dxz + dyz)/2 − dz² is +0.02, with z along the axis of Vzz; Au2's d orbitals hold 9.55 electrons, and dxy + dx²−y² − (dxz + dyz)/2 − dz² is +0.02, with z along the axis of Vzz. These counts move charge from anions to cations, so they compare only between sites with like neighbours, and to about 0.03 electron. A positive imbalance makes Vzz more positive, but uneven p orbitals, which aren't counted, often outweigh it.", "The isomer shift is against a source in Pt, from the density at the nucleus by a straight line that is fitted to the measured shifts of 12 sites. It misses those by nearly a fifth of their range, so the shift isn't given as a value."]}, "run_times": {"this_property": ["r²SCAN single point with electric field gradients (10 atoms, 1,960 k-points): 2.6 min on 4 vCPUs (Intel Xeon).", "r²SCAN single point with electric field gradients on a coarser k-mesh as a check (10 atoms, 968 k-points): 91 s on 4 vCPUs (Intel Xeon).", "r²SCAN single point (10 atoms, 432 k-points): 40 s on 4 vCPUs (AMD EPYC).", "Together these used 19 vCPU-minutes."]}}